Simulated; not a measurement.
{"formula": "Cs2VI5Cl", "space_group": "Cm", "property": "relaxed structure and formation energy", "method": {"name": "r²SCAN+U+rVV10 (U = 1 eV on V)", "program": "dft", "known_error": "On oxides and halides with a U in our tests, it missed measured formation enthalpies by 0.03 eV per atom and volumes by 2% on average. Its competing phases and elements may have used any of our builds. Put on one zero, their energies agreed within 0.13 meV per atom in nine of ten, but about one magnetic run in fifty ended in another state."}, "notes": ["A learned potential took the relaxation's first steps, and DFT finished it. No distortion of lower symmetry was looked for, except any that an order of spins or orbitals brings, so the crystal may be unstable against one.", "The values with spin–orbit coupling rest on a further run, with no atom moved and the spins started along c. All the others leave it out.", "The hull is built from a list of measured and predicted phases of these elements, in the same method. Most of those were relaxed by a learned potential and then loosely by DFT, which in a few left the potential's cell as it was.", "The energies of the metals with a U, and of O₂, F₂ and Cl₂, each have a shift that is fitted to measured formation enthalpies.", "A label such as I1 counts that element's sites, in the structure's order.", "The formation energy is relative to bcc Cs, V's fitted energy, solid I₂ and Cl₂'s fitted energy.", "Our list of phases has no other structure of this formula, so none was compared.", "r²SCAN+U+rVV10 can choose the wrong magnetic order, or give one to a crystal that really has none.", "With a U, an order of the d orbitals can distort a crystal far more than it really does."], "caution": "Some of these results are doubtful; see the notes after them.", "values": {"formation_energy_eV_per_atom": -1.166, "energy_above_hull_meV_per_atom": 74, "band_gap_eV": 0.0, "states_at_fermi_level_per_eV_per_atom": 0.31, "unenhanced_sommerfeld_coefficient_mJ_per_K2_per_mol_of_atoms": 0.73, "density_g_per_cm3": 4.66, "volume_Å3_per_atom": 39.03, "magnetic_order": "ferromagnetic", "kind_of_order_is_decided_in_this_method": false, "net_moment_μB_per_formula_unit": 1.0, "formation_energy_with_spin_orbit_eV_per_atom": -1.165, "band_gap_with_spin_orbit_eV": 0.0, "states_at_fermi_level_with_spin_orbit_per_eV_per_atom": 0.65, "dimensions_of_bonding": 3, "is_polar": true, "nearest_neighbours_Å": {"V–Cl": 2.26, "V–I": 2.72, "Cs–Cl": 3.78}, "neighbours": {"Cs": "2 Cl at 3.78 and 4.34 Å and 10 I at 3.82 to 4.16 Å [CsCl₂I₁₀ cuboctahedron]", "V": "1 Cl at 2.26 Å and 5 I at 2.72 to 2.85 Å [VClI₅ octahedron, angles 85 to 95°]", "I1, I2, I3 and I4": "1 V at 2.72 to 2.85 Å and 4 Cs at 3.82 to 4.16 Å", "Cl": "1 V at 2.26 Å and 4 Cs (2 at 3.78 and 2 at 4.34 Å)"}, "lowest_mixture_of_other_formulas": [{"formula": "Cs3V2I9", "space_group": "P6_3/mmc", "share_of_atoms": 0.518, "formation_energy_eV_per_atom": -1.138, "structure_is_by_analogy": true}, {"formula": "CsI3", "space_group": "Pnma", "share_of_atoms": 0.296, "formation_energy_eV_per_atom": -0.954, "structure_is_from": "the Materials Project"}, {"formula": "CsVCl3", "space_group": "P6_3/mmc", "share_of_atoms": 0.185, "formation_energy_eV_per_atom": -1.98, "structure_is_from": "the Materials Project"}], "energy_above_that_mixture_meV_per_atom": 74}, "structure": {"cell": {"a": 10.722, "b": 11.826, "c": 7.608, "beta": 133.26}, "sites": [["Cs", "4b", 0, 0.2377, 0], ["V", "2a", 0.4682, 0, 0.4718], ["I", "2a", 0.2647, 0, 0.9856], ["I", "2a", 0.7227, 0, 0.977], ["I", "2a", 0.7474, 0, 0.4995], ["I", "4b", 0.4937, 0.2332, 0.4932], ["Cl", "2a", 0.248, 0, 0.4526]], "relaxed_in": "r²SCAN+U+rVV10 (U = 1 eV on V)", "before_relaxation": {"source": "a calculated one from the Alexandria database", "space_group": "I4mm", "cell": {"a": 8.374, "c": 11.163}, "sites": [["Cs", "4b", 0, 0.5, 0], ["V", "2a", 0, 0, 0.2438], ["I", "2a", 0, 0, 0.4883], ["I", "8c", 0.2337, 0.2337, 0.2488], ["Cl", "2a", 0, 0, 0.0412]]}}, "notes_on_the_results": {"notes": ["The states at the Fermi level are averaged over about 0.1 eV. Its bands overlap so little that this average may be what gives it most of them, so they and the Sommerfeld coefficient are only rough.", "The crystal's relaxation began in space group I4mm with 9 atoms in the primitive cell, and didn't keep that symmetry.", "The magnetic order is undecided, since the lowest states are too close to rank with confidence.", "Occupations of the d shells' natural orbitals, out of 1 for each spin, with U = 1 eV on V: V, majority 0.99, 0.72, 0.42, 0.37, 0.18 and minority 0.29 × 2, 0.10, 0.09, 0.06.", "The electrons with a U may settle in several states, and this is the lowest that a search found in this cell. The orbitals with a U have less symmetry than the starting structure, and the atoms were free to follow.", "Any gap is under 0.05 eV, as the valence and conduction bands touch or nearly do.", "Spin–orbit coupling's change in the states at the Fermi level is so large that it may come from a sharp peak in the density of states, and is then unreliable.", "The crystal comes out as a metal with its U, which suits insulators: a U favours moments, and an order of charges or orbitals that would open a gap can be missed."]}, "run_times": {"relaxation_and_ground_state": ["The learned potential PET-OMat, first guess at the structure, which DFT may not use (9 atoms): 10 s on 4 vCPUs (AMD EPYC).", "r²SCAN+U+rVV10 single point, 15 runs (9 atoms): from 25 s to 57 s (both of those: 3×3×3 k-mesh, spin-polarised) on 4 vCPUs (Intel Xeon), summing to 9.8 min.", "r²SCAN+U+rVV10 single point, 13 runs (spin-polarised): from 17 s (9 atoms, 4×4×4 k-mesh, light settings) to 69 s (36 atoms, 15 k-points, light settings) on 16 vCPUs, summing to 7.7 min.", "r²SCAN+U+rVV10 search for the lowest filling of the orbitals, 3 runs (9 atoms, spin-polarised, light settings): from 78 s (8 k-points) to 17 min (2×2×2 k-mesh) on 4 vCPUs (Intel Xeon), summing to 21 min.", "r²SCAN+U+rVV10 search for the lowest filling of the orbitals (36 atoms, 4 k-points, spin-polarised, light settings): 33 min on 16 vCPUs (Intel Xeon).", "r²SCAN+U+rVV10 relaxation, 12 runs (spin-polarised): from 33 s (9 atoms, 5×5×5 k-mesh, 2 steps) to 27 min (36 atoms, 32 k-points, 12 steps) on 16 vCPUs, summing to 74 min.", "r²SCAN+U+rVV10 single point with band energies, 2 runs (9 atoms, 384 k-points, spin-polarised): 83 s (bands at 36 k-points) and 2.0 min (bands at 169 k-points) on 16 vCPUs (Intel Xeon).", "r²SCAN+U+rVV10 single point with density of states (9 atoms, 60 k-points, 480-point k-mesh for the density of states, spin-polarised): 2.6 min on 16 vCPUs (Intel Xeon).", "r²SCAN+U+rVV10+SOC single point with density of states (9 atoms, 60 k-points, 480-point k-mesh for the density of states): 4.2 min on 16 vCPUs (Intel Xeon).", "Together these used 35 vCPU-hours."]}}